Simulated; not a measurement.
{"formula": "Sr2CdBiAs", "space_group": "Cmc2_1", "property": "band gap", "method": {"name": "HSE06, without phonons or spin–orbit coupling, but for the values that name the coupling", "program": "dft", "known_error": "In our tests on 56 compounds of Tl, Pb or Bi, HSE06 without spin–orbit coupling missed the measured gap by 0.5 eV on average, and was usually too wide."}, "notes": ["The change that spin–orbit coupling makes to the gap is from HSE06 made self-consistent with it.", "The gap with the coupling is the one to compare with measurement.", "In our tests on 16 gaps under 4 eV, HSE06 with the coupling was 0.2 eV narrower than measured on average, and it can be 1 eV narrower in an ionic crystal.", "The remaining notes are on the crystal's structure and ground state.", "The ground state's two gaps alone don't show whether spin–orbit coupling has inverted the bands."], "caution": "Some of these results are doubtful; see the notes after them.", "values": {"band_gap_eV": 0.76, "gap_type": "direct", "valence_top_at": "Γ", "conduction_bottom_at": "Γ", "least_direct_gap_eV": 0.76, "band_gap_with_spin_orbit_eV": 0.41, "least_direct_gap_with_spin_orbit_eV": 0.41}, "structure": {"cell": {"a": 4.638, "b": 18.202, "c": 7.381}, "sites": [["Sr", "4a", 0, 0.0215, 0], ["Sr", "4a", 0, 0.1891, 0.2953], ["Cd", "4a", 0, 0.4051, 0.1536], ["Bi", "4a", 0, 0.1769, 0.7741], ["As", "4a", 0, 0.4404, 0.7856]], "relaxed_in": "r²SCAN+rVV10", "starting_structure": "a calculated one, made by putting other elements into a structure from the Materials Project or the Crystallography Open Database and relaxing it with the learned potential PET-OMat"}, "ground_state": {"method": "r²SCAN+rVV10", "program": "dft", "energy_above_hull_meV_per_atom": 12, "band_gap_eV": 0.61, "band_gap_with_spin_orbit_eV": 0.28, "magnetic_order": "none"}, "notes_on_the_results": {"notes": ["In so narrow a gap the coupling may have inverted the bands, which this calculation doesn't check."]}, "run_times": {"this_property": ["HSE06 single point with band energies, 2 runs (10 atoms): 34 s (48 k-points, bands at 1 k-point) and 35 s (36 k-points, bands at 2 k-points) on 16 vCPUs (Intel Xeon).", "HSE06+SOC single point (10 atoms, 36 k-points): 3.9 min on 16 vCPUs (Intel Xeon).", "HSE06+SOC single point with band energies (10 atoms, 36 k-points, bands at 5 k-points): 4.4 min on 32 vCPUs (Intel Xeon).", "Together these used 3.7 vCPU-hours."]}}